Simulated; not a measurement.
{"formula": "C12H30N4O4", "space_group": "P-1", "property": "refractive index and optical absorption", "method": {"name": "r²SCAN+rVV10 by independent particles, moved to HSE06's gap, without excitons, local fields, phonons or spin–orbit coupling", "program": "dft", "known_error": "In our tests on three crystals of molecules or rare-gas atoms the refractive index was 6 to 9% too high, partly because their relaxed cells are denser than the measured ones."}, "notes": ["The onsets rest on HSE06's gap, which is too narrow in such crystals, and leave out excitons, which lower a real edge and so take back much of that error, or reverse it. In our two tests, that gap lay 0.3 and 0.4 eV above the measured edge of absorption.", "Coordinates of k are in the reciprocal axes of the conventional cell.", "The remaining notes are on the crystal's structure and ground state.", "In a crystal of molecules, the gap in r²SCAN+rVV10 was typically 35 to 45% narrower than by G₀W₀ in our tests."], "structure": {"cell": {"a": 5.107, "b": 7.256, "c": 10.709, "alpha": 97.44, "beta": 95.41, "gamma": 103.64}, "sites": [["C", "2i", 0.0092, 0.2496, 0.0959], ["C", "2i", 0.0885, 0.4487, 0.7919], ["C", "2i", 0.1077, 0.9467, 0.9848], ["C", "2i", 0.2058, 0.6425, 0.8758], ["C", "2i", 0.3057, 0.3455, 0.7613], ["C", "2i", 0.4258, 0.212, 0.4129], ["H", "2i", 0.0173, 0.5305, 0.2971], ["H", "2i", 0.0633, 0.6426, 0.1617], ["H", "2i", 0.1156, 0.2323, 0.1857], ["H", "2i", 0.1633, 0.3363, 0.0479], ["H", "2i", 0.184, 0.2046, 0.5895], ["H", "2i", 0.2207, 0.9319, 0.0738], ["H", "2i", 0.1553, 0.7363, 0.5772], ["H", "2i", 0.1807, 0.9572, 0.3289], ["H", "2i", 0.2575, 0.0335, 0.9348], ["H", "2i", 0.3109, 0.6222, 0.9653], ["H", "2i", 0.2843, 0.5484, 0.509], ["H", "2i", 0.3615, 0.7309, 0.8297], ["H", "2i", 0.3989, 0.3079, 0.8476], ["H", "2i", 0.4672, 0.4385, 0.7209], ["H", "2i", 0.4698, 0.0296, 0.6675], ["O", "2i", 0.1968, 0.1692, 0.6751], ["O", "2i", 0.2317, 0.2819, 0.4446], ["N", "2i", 0.3159, 0.687, 0.5519], ["N", "2i", 0.3769, 0.0364, 0.3444]], "relaxed_in": "r²SCAN+rVV10", "starting_structure": "a measured one from the Crystallography Open Database"}, "values": {"refractive_index_at_long_wavelengths": 1.58, "electronic_permittivity": 2.5, "refractive_index_at_589_nm": 1.6, "refractive_index_at_589_nm_by_polarisation": {"at 29° from c": 1.54, "at 20° from a": 1.62, "at 49° from b": 1.63}, "birefringence_at_long_wavelengths": 0.078, "birefringence_at_589_nm": 0.083, "abbe_number": 63, "onset_of_direct_absorption_at_1_per_μm_eV": 7.15, "onset_above_band_gap_eV": 0.07, "onset_of_direct_absorption_at_10_per_μm_eV": 7.18, "direct_absorption_at_589_nm_per_μm": 0, "efficiency_of_an_ideal_solar_cell_0.5_μm_thick_by_direct_absorption_percent": 0.0}, "ground_state": {"method": "r²SCAN+rVV10", "program": "dft", "energy_above_hull_meV_per_atom": 61, "magnetic_order": "none"}, "notes_on_the_results": {"notes": ["Every transition is moved up by 1.11 eV, which makes the least direct gap 7.15 eV, as in HSE06. The band gap in HSE06 is 7.08 eV, and without phonons nothing is absorbed between the two.", "The transition across r²SCAN+rVV10's least direct gap, at a point near k = (−0.06, 0.15, 0.38), is weak: its Kane energy 2|p|²/m is 0.88 eV, as a mean over polarisations. The first transition at that point whose mean Kane energy is 1 eV or more lies 0.71 eV higher. But absorption is strong just above that gap, so the transition across the least direct gap doesn't describe the edge.", "Some polarisation reaches 1 per μm at 7.15 eV, and at 7.59 eV all of them do, a spread of 0.44 eV. The first polarisation lies at 51° from b and the last at 28° from c, 82° apart.", "Up to 14 eV, the mean ε₂, smoothed by 0.1 eV, has a peak of 1.7 at 7.9 eV.", "The remaining notes are on the crystal's structure and ground state.", "Its volume ends 8% smaller than in the measured structure from which it began. The calculation leaves out thermal and zero-point expansion."]}, "run_times": {"this_property": ["HSE06 single point with band energies (50 atoms, 16 k-points, bands at 7 k-points): 24 s on 16 vCPUs (AMD EPYC).", "r²SCAN+rVV10 single point with independent-particle optics (50 atoms, 48 k-points, 171 bands, k·p interpolation between the k-points): 22 s on 16 vCPUs (AMD EPYC).", "r²SCAN+rVV10 single point with independent-particle optics (50 atoms, 48 k-points, 1 k-point for the optics, 79 empty bands): 16 s on 16 vCPUs (AMD EPYC).", "Together these used 17 vCPU-minutes."]}}